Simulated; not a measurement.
{"formula": "In2GaI3", "space_group": "Immm", "property": "refractive index and optical absorption", "method": {"name": "r²SCAN+rVV10 by independent particles, moved to HSE06's gap, without excitons, local fields, phonons or spin–orbit coupling", "program": "dft", "known_error": "In our tests on 54 crystals with direct gaps over 1.2 eV, it missed the refractive index measured below the gap by 3% on average, while Abbe numbers were about a quarter too high, and absorption near the edge was often only half the measured."}, "notes": ["If p, d or f levels of I form a band edge, spin–orbit coupling mixes them, which can brighten a weak or forbidden transition, though not one that parity forbids.", "The onsets share the error of HSE06's gap. In our tests on 31 oxides and halides of Zn, Cd, Ga, In, Ge, Sn or Sb, HSE06's gap was nearly always narrower than the measured one, by 0.55 eV on average.", "Coordinates of k are in the reciprocal axes of the conventional cell.", "The remaining notes are on the crystal's structure and ground state.", "The gap of a halide in r²SCAN+rVV10 is typically 25 to 35% too narrow, by our tests."], "caution": "Some of these results are doubtful; see the notes after them.", "structure": {"cell": {"a": 4.725, "b": 6.764, "c": 14.477}, "sites": [["In", "4i", 0, 0, 0.3309], ["Ga", "2a", 0, 0, 0], ["I", "2d", 0.5, 0, 0.5], ["I", "4j", 0.5, 0, 0.1552]], "relaxed_in": "r²SCAN+rVV10", "starting_structure": "a calculated one from the Alexandria database"}, "values": {"refractive_index_at_long_wavelengths": 2.77, "electronic_permittivity": 7.68, "refractive_index_at_589_nm": 3.25, "refractive_index_at_589_nm_by_polarisation": {"along a": 3.24, "along b": 3.23, "along c": 3.29}, "birefringence_at_long_wavelengths": 0.032, "birefringence_at_589_nm": 0.056, "abbe_number": null, "onset_of_direct_absorption_at_1_per_μm_eV": 1.67, "onset_above_band_gap_eV": 0.16, "onset_of_direct_absorption_at_10_per_μm_eV": 2.59, "direct_absorption_at_589_nm_per_μm": 3.5, "efficiency_of_an_ideal_solar_cell_0.5_μm_thick_by_direct_absorption_percent": 25.5}, "ground_state": {"method": "r²SCAN+rVV10", "program": "dft", "energy_above_hull_meV_per_atom": 94, "magnetic_order": "none"}, "notes_on_the_results": {"notes": ["Every transition is moved up by 0.33 eV, which makes the least direct gap 1.57 eV, as in HSE06. The band gap in HSE06 is 1.51 eV, and without phonons nothing is absorbed between the two.", "The transition across r²SCAN+rVV10's least direct gap, at the zone-boundary point k = (0.5, 0.5, 0), is weak: its Kane energy 2|p|²/m is 0.96 eV, as a mean over polarisations (2.1 along a, 0.73 along b and 0.00 along c). The first transition at that point whose mean Kane energy is 1 eV or more lies 1.18 eV higher.", "The polarisations' onsets lie close together: their spread, from where one reaches 1 per μm to where all do, is 0.06 eV.", "Up to 9 eV, the mean ε₂, smoothed by 0.1 eV, has peaks of 14 at 3.8 eV and 4.4 at 7.5 eV.", "Light of 589 nm lies above the direct gap, so the index there is the real part of a complex one, which we haven't tested and which can change fast with the wavelength. The mean index rises by 0.3973 from 656 to 486 nm, for an Abbe number of 5.7, which doesn't count, since the crystal absorbs at or near those wavelengths.", "Sunlight (AM1.5G) offers 28.7 mA/cm² above the band gap of 1.51 eV, of which a film 500 nm thick on a mirror, with no reflection at its front, absorbs 23.0 by direct transitions. With only the radiative loss of a perfect absorber with that gap, a film's efficiency would be 25.5%.", "Spin–orbit coupling, which is left out, narrows the least direct gap by 0.06 eV, and may move the onsets by as much."]}, "run_times": {"this_property": ["HSE06 single point with band energies (6 atoms, 72 k-points, bands at 3 k-points): 28 s on 16 vCPUs (AMD EPYC).", "r²SCAN+rVV10 single point with independent-particle optics (6 atoms, 64 k-points, 32-point k-mesh for the optics, 85 bands, k·p interpolation between the k-points): 57 s on 4 vCPUs (Intel Xeon).", "r²SCAN+rVV10 single point with independent-particle optics (6 atoms, 64 k-points, 1 k-point for the optics, 12 empty bands): 15 s on 4 vCPUs (Intel Xeon).", "Together these used 12 vCPU-minutes."]}}